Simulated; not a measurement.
{"film": "hydrogenated amorphous carbon (a-C:H) with 36% H", "guest": "Zr", "method": "Plane-wave PAW DFT in our DFT code, at Γ, in fixed periodic cells with one added atom of the guest. Many starts were proposed by a learned potential, and r²SCAN found every structure here, with a cutoff of 330 eV, coarse grids and a held total spin. Energies are single points at those structures, with a free spin and the program's search for lower electronic states, in r²SCAN, r²SCAN+rVV10 and PBEsol at 570 eV, and in HSE06 and DD-PBE0 at 510 eV. (The cutoffs are smooth, and the program's warnings quote their upper ends, 10% higher.) Another method may prefer another site, spin or path than r²SCAN's. DD-PBE0 is PBE0 with 1/ε∞ of exact exchange, here 0.27. A full shell with a wide gap was tested for a magnetic state only in r²SCAN. There is no spin–orbit coupling, and no thermal or zero-point term. A cell's highest filled and lowest empty Kohn–Sham levels are given where they lie at the guest, shifted for its images, which can put them outside the gap.", "cells": "The film is modelled by 5 periodic cells, with no surface, which were chosen from 12 for a low energy and a wide gap. Each was built from chosen groups, with no dangling bond, by Wooten, Winer and Weaire's bond switching on our own rough springs, at a chosen 1.75 g/cm³, so its chemistry is assumed, and a deposited film has more defects. The learned potential PET-MAD-S 1.6 then relaxed each, with or without a brief anneal, and kept whichever of 20 or more local disturbances lowered it, and r²SCAN+rVV10 relaxed it to zero stress. This record uses 2 of them.", "check_against_measurements": "We found no measured energy of solution or charge level to check these against. Ten ions' bonds in silica, two silicate glasses and As₂Se₃ were a mean of 3.7% from those in X-ray absorption, and mostly too long, which missed our mark of 3%. The measured ions have compensating charges nearby, which these lack, and six are in a glass of another composition.", "known_errors": "Cells scatter by a median 0.14 eV, and in 10 trials another seed's first search moved the stablest energy by a mean of 0.15 eV (each about 6% of a typical one), and at worst by 0.65 eV. In cells four times as large, 9 energies at charge +1 moved by a mean of 0.02 eV (about 1%), 16 at +2 by 0.10 eV (2%), and 10 at higher charges by 0.25 eV (5%), and at worst by 0.53 eV. About a tenth of charged sites have a potential that is centred away from the guest, and can be further off. VASP's r²SCAN, at the same structures, differed from 21 energies of solution by a mean of 0.04 eV (1.5%). A search twice as hard found a site over 0.1 eV lower for 16 of 81 charges, and ended that much higher for 3. Real films have rarer and deeper sites, and other defects, than a few small cells do, and their density may differ.", "film_alone": {"atoms_in_a_cell": {"C": 96, "H": 54}, "density_g_per_cm3": 1.75, "r²SCAN_permittivity_at_Γ_as_a_median_of_three_cells": {"static": 3.82, "optical": 3.73}, "gap_at_Γ_eV": {"r²SCAN": 2.42, "r²SCAN+rVV10": 2.41, "PBEsol": 2.22, "HSE06": 3.15, "DD-PBE0": 4.03}}, "definitions": "An energy of solution is that of moving one atom from its own crystal (hcp Zr, relaxed in each semilocal method on a dense mesh), or from the vacuum, to the lowest site found in a cell. Any electrons go to or from the middle of that method's gap. A real contact sets another Fermi level, and each eV higher adds the charge × 1 eV, so a negative energy needn't mean that the metal dissolves. A charge is the whole cell's, and needn't be the guest's oxidation state. Its images are corrected by Kumagai and Oba's scheme. Charges from 0 to +2 were tried. A learned potential relaxed over 100 starts in a cell, in its voids and its bonds, and at each charge r²SCAN relaxed the lowest few and some others. The guest replaces no atom, so a slow reaction with the film could end lower. A charge has values only if r²SCAN leaves no loose electron, hole or spin in the film in at least half of the cells, though the film's own bonds may take up or give a pair of electrons. A level under 0 or over the gap lies in a band. Two of the film's atoms count as bonded up to 0.33 Å over their covalent radii's sum, unless both are Si, Ge, B or P and they share two or more N, O or C neighbours. A bond is listed as broken or made only if their distance also changes by over 0.5 Å, and a metal's contacts with metals, Si or Ge aren't listed.", "stablest_charge_at_mid-gap": {"r²SCAN": "0", "r²SCAN+rVV10": "0", "PBEsol": "0", "HSE06": "0", "DD-PBE0": "0"}, "its_mean_energy_of_solution_eV": {"from_its_crystal": {"r²SCAN": 0.53, "r²SCAN+rVV10": 0.39, "PBEsol": 0.64}, "from_the_free_atom": {"r²SCAN": -5.14, "r²SCAN+rVV10": -5.57, "PBEsol": -6.15, "HSE06": -4.83, "DD-PBE0": -4.79}}, "references'_moments_μB": {"the_free_atom": 4.0}, "mean_charge_levels_over_the_valence_edge_eV": {"r²SCAN": {"+2/+1": -0.59, "+1/0": 0.43}, "r²SCAN+rVV10": {"+2/+1": -0.57, "+1/0": 0.43}, "PBEsol": {"+2/+1": -0.44, "+1/0": 0.34}, "HSE06": {"+2/+1": -0.11, "+1/0": 0.77}, "DD-PBE0": {"+2/+1": 0.32, "+1/0": 1.2}}, "methods_agree_on": {"the_stablest_charge": true, "the_sign_from_its_crystal": true, "the_sign_from_the_free_atom": true}, "by_charge": {"0": {"mean_from_its_crystal_eV": {"r²SCAN": 0.53, "r²SCAN+rVV10": 0.39, "PBEsol": 0.64}, "mean_from_the_free_atom_eV": {"r²SCAN": -5.14, "r²SCAN+rVV10": -5.57, "PBEsol": -6.15, "HSE06": -4.83, "DD-PBE0": -4.79}, "r²SCAN_lowest_sites": {"cell 1": {"from_its_crystal_eV": 0.99, "film's_bonds_changed": {"broken": {"C–H": 1}}, "neighbours_Å": "H 1.92, C 2.17, C 2.18, C 2.18, H 2.40", "guest's_Bader_charge_e": 1.89, "cell's_moment_μB": 0, "lowest_empty_level": {"over_the_film's_valence_edge_eV": 2.32, "share_on_the_guest": 0.26}, "atoms_within_3.6_Å_of_the_guest_xyz": "H 0.96 -0.21 -1.65; C -0.37 -1.03 1.88; C 1.30 0.93 1.49; C -2.15 0.23 0.33; H 0.59 -2.21 -0.72; C -1.78 1.59 0.39; C 0.50 2.06 1.22; C -1.85 -0.56 1.67; C 0.52 0.07 2.52; H 2.77 -0.63 -0.34; H 0.83 2.88 0.59; C 2.68 0.52 1.45; H -1.21 -0.75 -2.87; H -0.94 2.97 -0.99; C -0.50 2.29 2.34; C 3.26 -0.31 0.58; C -1.94 2.63 -0.72; H -1.92 -2.56 1.05; H 1.25 -0.45 3.13; H -0.68 1.76 -2.85; C -0.18 -2.47 2.37; C -1.94 2.25 1.76; C -2.62 -1.82 1.39; C -3.47 -0.27 -0.22; C 0.79 -3.20 -1.19; H -0.53 -3.12 1.56; H 1.89 -1.89 2.31; C -0.13 1.17 3.33"}, "cell 2": {"from_its_crystal_eV": 0.08, "film's_bonds_changed": {"broken": {"C–C": 2, "C–H": 1}, "made": {"C–H": 1}}, "neighbours_Å": "C 2.24, H 2.27, C 2.31, C 2.31, C 2.32, C 2.40, C 2.40, C 2.43, C 2.45", "guest's_Bader_charge_e": 1.84, "cell's_moment_μB": 0.0, "guest's_Hirshfeld_moment_μB": 0.08, "highest_filled_level": {"over_the_film's_valence_edge_eV": 0.52, "share_on_the_guest": 0.09}, "lowest_empty_level": {"over_the_film's_valence_edge_eV": 1.13, "share_on_the_guest": 0.11}, "atoms_within_3.6_Å_of_the_guest_xyz": "C -0.37 2.19 -0.25; H 1.11 -1.84 0.75; C 0.27 -0.52 2.24; C 0.04 1.73 -1.54; C -2.16 -0.48 -0.69; C -1.38 -0.94 -1.72; C -0.36 -1.90 -1.42; C 0.84 2.22 0.55; C 1.22 0.51 2.06; H -2.21 -1.16 0.15; C -1.56 1.91 0.47; C 1.44 1.45 -1.48; C 0.50 -1.95 1.69; C -1.04 -0.12 2.52; H -0.60 1.63 -2.40; H 2.90 -0.45 -0.76; C -0.85 -2.67 1.23; C 0.96 2.05 2.07; H -1.40 -0.50 -2.71; H 1.07 -0.40 -2.91; C 2.00 2.37 -0.41; C -0.80 -3.03 -0.36; H -1.10 0.85 2.95; H 1.98 1.21 -2.38; C -2.22 -0.87 2.41; C 2.69 0.29 2.11; C -3.34 0.42 -0.73; C -2.13 -2.09 1.80; C -3.01 1.81 -0.04; C -1.53 2.71 1.75; C 0.28 -2.33 -2.71"}}}, "+1": {"mean_from_its_crystal_eV": {"r²SCAN": 1.31, "r²SCAN+rVV10": 1.17, "PBEsol": 1.41}, "mean_from_the_free_atom_eV": {"r²SCAN": -4.36, "r²SCAN+rVV10": -4.79, "PBEsol": -5.37, "HSE06": -4.02, "DD-PBE0": -3.98}, "r²SCAN_lowest_sites": {"cell 1": {"from_its_crystal_eV": 1.79, "charge_correction_in_that_eV": 0.48, "film's_bonds_changed": {"broken": {"C–C": 1}}, "neighbours_Å": "C 2.21, C 2.24, C 2.35, H 2.35, C 2.41, C 2.41, C 2.41, H 2.44, C 2.48", "guest's_Bader_charge_e": 1.92, "cell's_moment_μB": 1.0, "guest's_Hirshfeld_moment_μB": 0.31, "atoms_within_3.6_Å_of_the_guest_xyz": "C -1.50 1.53 -0.53; C 0.91 -0.16 2.04; C 1.87 1.41 -0.20; H -0.45 -0.99 -2.09; C 2.00 -0.61 1.19; C 0.65 1.25 1.96; C 0.41 -1.59 -1.77; H -2.06 -1.30 -0.21; C 1.14 2.01 0.89; C 2.61 0.33 0.30; H -1.53 1.61 -1.63; H 0.54 -0.76 2.86; C 2.39 -1.87 0.77; H -2.66 -0.22 1.70; C -0.19 -3.21 0.22; C -2.47 -2.04 0.50; C 0.12 -2.99 -1.27; H 1.27 0.45 -2.96; C -1.87 2.69 0.05; C 1.56 -1.50 -2.50; C -1.28 -2.89 0.98; H 1.67 1.78 -2.31; C 2.24 2.17 -1.47; H -1.14 1.13 3.08; C -0.29 1.82 3.00; H -2.32 1.90 1.91"}, "cell 2": {"from_its_crystal_eV": 0.83, "charge_correction_in_that_eV": 0.48, "film's_bonds_changed": {"broken": {"C–C": 2, "C–H": 1}, "made": {"C–H": 1}}, "neighbours_Å": "H 2.23, C 2.27, C 2.28, C 2.31, C 2.32, C 2.33, C 2.37", "guest's_Bader_charge_e": 1.86, "cell's_moment_μB": 1.0, "atoms_within_3.6_Å_of_the_guest_xyz": "H 1.08 -1.77 0.80; C -0.43 2.22 -0.17; C 0.22 -0.40 2.23; C -0.03 1.78 -1.48; C -2.20 -0.38 -0.64; C -0.43 -1.83 -1.39; C -1.43 -0.85 -1.69; C 1.17 0.63 2.10; C 0.80 2.27 0.62; C 1.38 1.56 -1.41; H -2.29 -1.09 0.17; C 0.46 -1.84 1.73; C -1.11 0.04 2.39; C -1.63 2.08 0.53; H 2.86 -0.34 -0.73; H -0.67 1.71 -2.34; C -0.90 -2.56 1.27; H 1.00 -0.31 -2.86; H -1.46 -0.41 -2.68; C -0.87 -2.94 -0.31; C 1.94 2.48 -0.35; C 0.91 2.16 2.13; H -1.17 1.01 2.85; H 1.93 1.25 -2.29; C -2.28 -0.73 2.40; C 2.64 0.40 2.15; C -2.18 -1.98 1.85; C -3.38 0.53 -0.67; C 0.23 -2.24 -2.66"}}}, "+2": {"mean_from_its_crystal_eV": {"r²SCAN": 3.11, "r²SCAN+rVV10": 2.94, "PBEsol": 2.97}, "mean_from_the_free_atom_eV": {"r²SCAN": -2.56, "r²SCAN+rVV10": -3.01, "PBEsol": -3.82, "HSE06": -2.34, "DD-PBE0": -2.29}, "r²SCAN_lowest_sites": {"cell 1": {"from_its_crystal_eV": 3.46, "charge_correction_in_that_eV": 1.81, "film's_bonds_changed": {"broken": {"C–C": 1}}, "neighbours_Å": "C 2.18, C 2.22, H 2.28, H 2.36, C 2.40, C 2.55, C 3.06", "guest's_Bader_charge_e": 2.06, "cell's_moment_μB": 0, "atoms_within_3.6_Å_of_the_guest_xyz": "C -1.33 1.62 -0.60; C 1.04 -0.07 1.96; H -1.93 -1.17 -0.31; H -0.28 -0.87 -2.18; C 0.58 -1.45 -1.82; C 0.78 1.35 1.88; C 2.13 -0.52 1.11; C 2.04 1.51 -0.26; C 1.28 2.11 0.83; H -1.39 1.67 -1.70; C 2.73 0.42 0.19; H 0.71 -0.65 2.81; H -2.53 -0.07 1.63; C -2.31 -1.90 0.44; C -0.01 -3.06 0.16; C -1.10 -2.72 0.92; C 0.29 -2.86 -1.34; C 2.57 -1.76 0.72; C -1.69 2.80 -0.02; C 1.73 -1.38 -2.57; H 1.44 0.55 -3.03; H -1.00 1.26 3.03; H -2.17 2.02 1.84; H 1.79 1.88 -2.35; C -0.14 1.93 2.93; C -2.98 -1.06 1.57"}, "cell 2": {"from_its_crystal_eV": 2.75, "charge_correction_in_that_eV": 1.92, "film's_bonds_changed": {"broken": {"C–H": 1}, "made": {"C–H": 1}}, "neighbours_Å": "H 2.00, H 2.10, C 2.21, C 2.25, C 2.31, C 2.35, C 2.44, H 2.46, C 2.48", "guest's_Bader_charge_e": 1.99, "cell's_moment_μB": 0, "lowest_empty_level": {"over_the_film's_valence_edge_eV": -1.05, "share_on_the_guest": 0.23}, "atoms_within_3.6_Å_of_the_guest_xyz": "H -0.29 -1.96 -0.25; H 1.97 -0.38 -0.62; C 0.21 1.78 -1.29; C -1.96 -0.63 -0.91; C 0.03 0.57 2.24; C -1.03 -0.43 2.08; C -1.18 1.81 -1.11; C -1.49 1.92 0.28; H 0.04 -0.39 -2.43; C -0.31 2.26 0.96; C -1.28 -1.97 -0.85; C 0.82 2.50 -0.04; C 2.70 -0.28 0.20; C 2.45 0.73 1.29; C 1.49 0.32 2.47; C -0.85 -1.83 2.13; C -2.51 0.07 1.53; H -2.24 -0.40 -1.94; H 0.67 1.85 -2.26; C -3.04 -0.48 0.12; C 2.15 2.19 0.74; H 2.82 -1.28 0.63; C 0.23 -1.39 -2.87; H -1.91 1.74 -1.91; C -0.20 2.08 2.46; H 1.69 -0.72 2.74; C -2.67 1.60 1.15; C -0.81 -2.33 -2.26; C 1.69 -1.69 -2.48"}}}}, "doubts": ["Some of these results are doubtful; see the notes after them."], "notes_on_the_results": {"doubts": ["No lower charge than the stablest was tried.", "At charge 0 in cell 1, a site that was lower only by the film's own settling was passed over.", "At charge 0 in cell 2, the state in r²SCAN, r²SCAN+rVV10, PBEsol, HSE06 and DD-PBE0 has a moment of about 0 μB, but the structure was found with 2.", "At charge 0 in cell 2, the charge may only just stay at the guest, as it didn't in the search's first look, which can have been at another site.", "At charge +1 in cell 2, in r²SCAN, r²SCAN+rVV10, PBEsol, HSE06 and DD-PBE0, much of the spin lies in the film, away from the guest."]}, "run_times": ["the guest's starting places, by geometry alone, 2 runs: 21 s each on 4 vCPUs (AMD EPYC 9755).", "relaxations with a learned potential, and not DFT, 12 runs (151 atoms): 8 to 35 s each on one shared H100.", "relaxations at each charge, in r²SCAN at the searches' cutoff, in our DFT code, 2 runs (151 atoms): 117 to 126 s each on one H100.", "single points in r²SCAN, then r²SCAN+rVV10, then PBEsol, with the search for lower states, in our DFT code, 8 runs (150 to 151 atoms): 64 to 289 s each on 8 vCPUs (AMD EPYC, AMD EPYC 9755).", "single points in HSE06, then DD-PBE0, with the search for lower states, in our DFT code, 2 runs (150 atoms): 14 s each on one H200.", "relaxations at each charge, in r²SCAN at the searches' cutoff, in our DFT code (151 atoms): 797 s on 4 vCPUs (AMD EPYC 9755).", "relaxations of the film with the guest taken out, in r²SCAN at the searches' cutoff, in our DFT code, 4 runs (150 atoms): 73 to 440 s each on 4 vCPUs (AMD EPYC 9755).", "single points in r²SCAN, with the search for lower states, in our DFT code, 2 runs (150 atoms): 49 to 349 s each on 8 vCPUs (AMD EPYC 9755).", "single points in HSE06, then DD-PBE0, with the search for lower states, in our DFT code, 6 runs (151 atoms): 27 to 37 s each on one H100.", "the free atom in r²SCAN, in our DFT code (1 atoms): 1,480 s on 8 vCPUs (AMD EPYC 9755).", "the free atom in r²SCAN+rVV10, in our DFT code (1 atoms): 1,393 s on 8 vCPUs (AMD EPYC 9755).", "the free atom in PBEsol, in our DFT code (1 atoms): 1,204 s on 8 vCPUs (AMD EPYC 9755).", "the free atom in HSE06, in our DFT code (1 atoms): 2,988 s on 8 vCPUs (AMD EPYC 9755).", "the free atom in DD-PBE0, in our DFT code (1 atoms): 1,433 s on 8 vCPUs (AMD EPYC 9755).", "the guest's own crystal, relaxed in r²SCAN, in our DFT code (2 atoms): 22 s on 8 vCPUs (AMD EPYC 9755).", "the guest's own crystal, relaxed in r²SCAN+rVV10, in our DFT code (2 atoms): 23 s on 8 vCPUs (AMD EPYC 9755).", "the guest's own crystal, relaxed in PBEsol, in our DFT code (2 atoms): 19 s on 8 vCPUs (AMD EPYC 9755)."]}